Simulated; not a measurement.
{"formula": "Sr3Au4Si2", "space_group": "C2/m", "property": "orbital make-up of the electronic states", "method": {"name": "r²SCAN, with Löwdin's projections of the states", "program": "our DFT code", "known_error": "In our tests on 61 crystals, our DFT code and VASP agreed within 0.05 eV on a centre and 1 point on a share nine times in ten, but another choice of orbitals often changes a share by 10 to 60% of itself, and typically moves a centre by 0.1 eV, or by 0.3 for an early metal's d and 0.7 for a metal's p."}, "notes": ["Our DFT code projects the states on free atoms' orbitals, made orthogonal by Löwdin's method, and our own script averages over energy, so counts and shares are approximate.", "A shell's centre is the mean energy of the middle 80% of its filled states, over all its element's atoms, and its marks are the means around their 10% and 90% points. Its count includes its share of the bonds, so a formally empty shell has one too.", "Energies are from the Fermi level, and states are counted down to −12 eV, or −17 for Si 3p. A shell may have gaps between its marks, so its centre is a mean and needn't be a level. Weight in a distant band can pull a mark far out, and the centre too.", "Densities of states are of both spins, and are converged to about 5%, except beside narrow peaks and in dips. Those at the Fermi level are averaged over about 0.1 eV, so beside a steep edge they take in its tail.", "The rest of the states lies in shells that aren't named, such as most elements' outer s, or in no orbital, as between the atoms. Most metals' empty p shells aren't projected on, so their neighbours' counts and shares take in part of that weight.", "The empty d shell of Sr is projected on for the shares, and not for the counts.", "The d shell of Sr is wide enough to take in part of the neighbours' states, so its weight at the Fermi level can be too high.", "These states are calculated without spin–orbit coupling, which would split Au 5d."], "values": {"filled_shells": {"Au 5d": {"electrons_per_atom": 9.7, "centre_eV": -4.81, "lower_mark_eV": -5.9, "upper_mark_eV": -3.6}, "Si 3p": {"electrons_per_atom": 3.6, "centre_eV": -2.41, "lower_mark_eV": -5.9, "upper_mark_eV": -0.3}}, "states_at_the_fermi_level_per_eV_per_atom": 0.42, "mean_states_per_eV_per_atom_in_ranges_from_the_fermi_level": {"−1.5 to 0 eV": 0.48, "−0.3 to 0 eV": 0.43, "0 to 0.3 eV": 0.34, "0 to 1.5 eV": 0.43}, "shares_at_the_fermi_level_percent": {"Si 3p": 48, "Sr 4d": 25, "Au 5d": 12, "the rest": 15}, "states_at_the_fermi_level_per_eV_per_atom_of_its_element": {"Sr 4d": 0.31, "Au 5d": 0.12, "Si 3p": 0.9}}, "structure": {"cell": {"a": 11.673, "b": 4.426, "c": 8.869, "beta": 101.07}, "sites": [["Sr", "2a", 0, 0, 0], ["Sr", "4i", 0.3327, 0, 0.3338], ["Au", "4i", 0.0592, 0, 0.3762], ["Au", "4i", 0.288, 0, 0.9249], ["Si", "4i", 0.3972, 0, 0.7146]], "relaxed_in": "r²SCAN", "starting_structure": "a calculated one from the Alexandria database"}, "ground_state": {"method": "r²SCAN", "program": "our DFT code", "energy_above_hull_meV_per_atom": 17, "magnetic_order": "none"}, "notes_on_the_results": {"notes": ["Within 1.5 eV of the Fermi level the density of states, per eV and atom and averaged over about 0.1 eV, is highest (0.69) at −0.60 eV. It stays above half of that from −1.23 to +0.13 eV. Within 1.5 eV of the Fermi level it is lowest (0.24) at the lower end of that range."]}, "run_times": {"this_property": ["Our DFT code, r²SCAN single point with density of states, 2 runs (9 atoms, 324 k-points, 2,048-point k-mesh for the density of states): 34 to 39 s each on 16 vCPUs (AMD EPYC).", "Of these, the runs added for the analysis of the shells (methods run: r²SCAN) used 10 vCPU-minutes.", "Of these, the runs added for the analysis of the Fermi level (methods run: r²SCAN) used 9.1 vCPU-minutes.", "A calculation may also rest on runs that weren't added for it."]}}